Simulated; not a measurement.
{"formula": "TiPdAuAl", "space_group": "F-43m", "property": "band gap", "method": {"name": "HSE06, without phonons or spin–orbit coupling", "program": "dft", "known_error": "In our tests HSE06 closed several narrow gaps, of up to 0.3 eV, and an optical one of 0.75 eV. A zero can also be false where the real crystal has a lower symmetry."}, "values": {"band_gap_eV": 0.0, "band_gap_with_spin_orbit_eV": null}, "structure": {"cell": {"a": 6.31}, "sites": [["Ti", "4a", 0, 0, 0], ["Pd", "4c", 0.25, 0.25, 0.25], ["Au", "4d", 0.75, 0.75, 0.75], ["Al", "4b", 0.5, 0.5, 0.5]], "relaxed_in": "r²SCAN", "starting_structure": "a calculated one from the Alexandria database"}, "ground_state": {"method": "r²SCAN", "program": "dft", "energy_above_hull_meV_per_atom": 78, "band_gap_eV": 0.0, "band_gap_with_spin_orbit_eV": 0.0, "magnetic_order": "none"}, "notes_on_the_results": {"notes": ["HSE06 with spin–orbit coupling wasn't run, since so plain a metal would have no gap with it either."]}, "run_times": {"this_property": ["HSE06 single point with band energies (4 atoms, 6×6×6 k-mesh, bands at 4 k-points): 13 s on 16 vCPUs (AMD EPYC)."]}}